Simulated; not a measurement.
{"formula": "C24H24O2S6", "space_group": "P-1", "property": "refractive index and optical absorption", "method": {"name": "r²SCAN+rVV10 by independent particles, moved to HSE06's gap, without excitons, local fields, phonons or spin–orbit coupling", "program": "dft", "known_error": "In our tests on three crystals of molecules or rare-gas atoms the refractive index was 6 to 9% too high, partly because their relaxed cells are denser than the measured ones."}, "notes": ["Local fields, which are strong in a molecule or a molecular ion, would lower the index most along its bonds, and can halve the birefringence, though they hardly changed a carbonate's.", "The onsets rest on HSE06's gap, which is too narrow in such crystals, and leave out excitons, which lower a real edge and so take back much of that error, or reverse it. In our two tests, that gap lay 0.3 and 0.4 eV above the measured edge of absorption.", "Coordinates of k are in the reciprocal axes of the conventional cell."], "caution": "Some of these results are doubtful; see the notes after them.", "values": {"refractive_index_at_long_wavelengths": 2.62, "electronic_permittivity": 7.9, "refractive_index_at_589_nm": 1.91, "refractive_index_at_589_nm_by_polarisation": {"at 46° from b": 1.25, "at 29° from c": 1.6, "at 58° from b": 2.86}, "birefringence_at_long_wavelengths": 2.308, "birefringence_at_589_nm": 1.608, "abbe_number": null, "onset_of_direct_absorption_at_1_per_μm_eV": 0.84, "onset_above_band_gap_eV": 0.02, "onset_of_direct_absorption_at_10_per_μm_eV": 0.85, "direct_absorption_at_589_nm_per_μm": 3.9, "efficiency_of_an_ideal_solar_cell_0.5_μm_thick_by_direct_absorption_percent": 21.5}, "structure": {"cell": {"a": 6.232, "b": 8.571, "c": 11.401, "alpha": 79.26, "beta": 78.87, "gamma": 87.69}, "sites": [["C", "2i", -0.0033, 0.2277, 0.2362], ["C", "2i", 0.0079, 0.9269, 0.6995], ["C", "2i", 0.0815, 0.7835, 0.0583], ["C", "2i", 0.0895, 0.9488, 0.9906], ["C", "2i", 0.1477, 0.2144, 0.5498], ["C", "2i", 0.1958, 0.2657, 0.1573], ["C", "2i", 0.2878, 0.4664, 0.4019], ["C", "2i", 0.2907, 0.9834, 0.9108], ["C", "2i", 0.3358, 0.2947, 0.4547], ["C", "2i", 0.3475, 0.1423, 0.1599], ["C", "2i", 0.439, 0.8599, 0.9098], ["C", "2i", 0.4829, 0.54, 0.3087], ["H", "2i", -0.0009, 0.2146, 0.5121], ["H", "2i", 0.1137, 0.2702, 0.6305], ["H", "2i", 0.1416, 0.6919, 0.7548], ["H", "2i", 0.1438, 0.4708, 0.3592], ["H", "2i", 0.2292, 0.3791, 0.0971], ["H", "2i", 0.2458, 0.5352, 0.4753], ["H", "2i", 0.3266, 0.099, 0.8545], ["H", "2i", 0.3747, 0.2274, 0.3805], ["H", "2i", 0.3701, 0.4658, 0.6516], ["H", "2i", 0.4542, 0.6642, 0.272], ["H", "2i", 0.4822, 0.2901, 0.4954], ["H", "2i", 0.481, 0.5226, 0.7681], ["O", "2i", 0.064, 0.2855, 0.8656], ["S", "2i", 0.2298, 0.0101, 0.5954], ["S", "2i", 0.2366, 0.9763, 0.2636], ["S", "2i", 0.3385, 0.6875, 0.011]], "relaxed_in": "r²SCAN+rVV10", "starting_structure": "a measured one from the Crystallography Open Database"}, "ground_state": {"method": "r²SCAN+rVV10", "program": "dft", "energy_above_hull_meV_per_atom": 155, "magnetic_order": "none"}, "notes_on_the_results": {"notes": ["Every transition is moved up by 0.30 eV, which makes the least direct gap 0.84 eV, as in HSE06. That is also its band gap, to within 0.02 eV.", "The transition across r²SCAN+rVV10's least direct gap, at the zone-boundary point k = (0, 0.5, 0.5), is weak: its Kane energy 2|p|²/m is 0.83 eV, as a mean over polarisations. No transition at that point up to 3.0 eV higher has a mean Kane energy of 1 eV. But absorption is strong just above that gap, so the transition across the least direct gap doesn't describe the edge.", "Some polarisation reaches 1 per μm at 0.84 eV, and each has done so by 2.58 eV. But they don't all reach it at once until 3.29 eV.", "Up to 8 eV, the mean ε₂, smoothed by 0.1 eV, has 6 peaks, of which the lowest in energy and the most prominent are 12 at 0.9 eV, 9.8 at 1.3 eV, 2.5 at 2.6 eV and 2.0 at 5.3 eV.", "Light of 589 nm lies above the direct gap, so the index there is the real part of a complex one, which we haven't tested and which can change fast with the wavelength. The mean index rises by 0.7655 from 656 to 486 nm, for an Abbe number of 1.2, which doesn't count, since the crystal absorbs at or near those wavelengths.", "The mean indices, the absorption, its onsets and the efficiency are from n and k averaged over the three principal polarisations, whose permittivities are the eigenvalues of the complex tensor. The electronic permittivity is the mean of those eigenvalues in the static limit, and so needn't be the mean index squared. At 589 nm the three polarisations have indices of 1.30, 1.60 and 2.84, and coefficients 4πk/λ of 2.7, 0.22 and 8.8 per μm. The principal polarisations aren't all linear here, so their indices differ from those of linear ones, which give the birefringence. The onsets that are given for single polarisations are for linear ones, which needn't be these. Where the polarisations differ much, a real film or powder can be far from their mean, depending on its grains' size and orientation.", "Sunlight (AM1.5G) offers 53.2 mA/cm² above the band gap of 0.82 eV, of which a film 500 nm thick on a mirror, with no reflection at its front, absorbs 43.9. With only the radiative loss of a perfect absorber with that gap, a film's efficiency would be 21.5%.", "At photon energies where a polarisation has a negative ε₁ and an ε₂ under 0.05, it reflects light and hardly absorbs it, so its k counts as zero in the absorption, the onsets and the efficiency. That holds for a uniform film, and for these smeared lines, which have no far tails. Lines with tails could absorb much of that light, and so could a film of very fine grains, unless all three ε₁ are negative. Counting that k would raise the efficiency from 21.5 to 25.6%.", "The remaining notes are on the crystal's structure and ground state.", "In our tests on crystals of molecules, so narrow a gap in r²SCAN+rVV10 was typically 25 to 40% narrower than HSE06's, which may itself be too narrow."]}, "run_times": {"this_property": ["HSE06 single point with band energies (56 atoms, 24 k-points, bands at 5 k-points): 43 s on 32 vCPUs (AMD EPYC).", "r²SCAN+rVV10 single point with independent-particle optics (56 atoms, 60 k-points, 30-point k-mesh for the optics, 223 bands, k·p interpolation between the k-points): 59 s on 16 vCPUs (AMD EPYC).", "r²SCAN+rVV10 single point with independent-particle optics (56 atoms, 60 k-points, 1 k-point for the optics, 68 empty bands): 45 s on 16 vCPUs (AMD EPYC).", "Together these used 51 vCPU-minutes."]}}